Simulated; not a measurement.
{"formula": "Pb(OH)I", "space_group": "Pnma", "property": "Bader charges", "method": {"name": "r²SCAN, with Bader's analysis of the density", "program": "our DFT code", "known_error": "In our tests on over 100 crystals, our DFT code's and VASP's mean charges of an element differed by 0.01 e in the median, and by about 0.3 e at most, in perchlorates, where our DFT code's match a calculation with all the electrons."}, "notes": ["A Bader charge is not an oxidation state: in a salt it's usually smaller, and in an alloy it also counts how the atoms share the space.", "Our own script averages the atoms' charges, and gives any maximum of the density on a bond between two like atoms of a non-metal or metalloid to those atoms.", "The values leave out spin–orbit coupling.", "The remaining notes are on the crystal's structure and ground state.", "The gap in r²SCAN is typically 20 to 30% too narrow, by our tests.", "With spin–orbit coupling a gap in r²SCAN is usually too narrow, so it needn't be nearer the real one than the gap without."], "values": {"mean_charges_e": {"Pb": 1.3, "O": -1.24, "H": 0.57, "I": -0.62}, "mean_basin_volumes_Å3": {"Pb": 24.7, "O": 15.3, "H": 2.9, "I": 45.5}}, "structure": {"cell": {"a": 7.915, "b": 4.233, "c": 10.557}, "sites": [["Pb", "4c", 0.1803, 0.25, 0.0794], ["O", "4c", 0.3858, 0.25, 0.4656], ["H", "4c", 0.3146, 0.25, 0.3911], ["I", "4c", 0.4483, 0.25, 0.8189]], "relaxed_in": "r²SCAN", "starting_structure": "a measured one from the Crystallography Open Database"}, "ground_state": {"method": "r²SCAN", "program": "our DFT code", "energy_above_hull_meV_per_atom": 0, "magnetic_order": "none"}, "run_times": {"this_property": ["Our DFT code, r²SCAN single point with Bader charges (16 atoms, 120 k-points): 24 s on 4 vCPUs (AMD EPYC)."]}}